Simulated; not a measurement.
{"formula": "GeSb4Te4", "space_group": "P-3m1", "property": "optical response and colour of a metal", "method": {"name": "r²SCAN+rVV10", "program": "dft", "known_error": "In our tests on 21 metals, its reflectance near 633 nm missed the measured one by 4 percentage points in the median, but by 19 to 28 in copper, TiN and AuAl₂, and in an earlier test by 38 in VN."}, "notes": ["The spectrum is that of independent particles, without local fields or spin–orbit coupling. The free electrons' damping isn't calculated, but taken as 0.1 eV. The transitions between bands are smeared by 0.1 eV, and their lifetimes, which would smooth peaks and dips, are left out.", "A reflectance is a flat surface's at normal incidence, and the colour is that of its mirror reflection in daylight. They and ε are means over polarisations. The film is free-standing and has that mean ε, and the sunlight is AM1.5G. The sphere is far smaller than the wavelength, and a value for a range is a mean over photon energy.", "Local fields would change ε most for light polarised perpendicular to its layers."], "caution": "Some of these results are doubtful; see the notes after them.", "structure": {"cell": {"a": 4.278, "c": 17.508}, "sites": [["Ge", "1a", 0, 0, 0], ["Sb", "2d", "1/3", "2/3", 0.2088], ["Sb", "2d", "1/3", "2/3", 0.5439], ["Te", "2c", 0, 0, 0.306], ["Te", "2d", "1/3", "2/3", 0.9049]], "relaxed_in": "r²SCAN+rVV10", "starting_structure": "a calculated one from the Materials Project"}, "values": {"unscreened_plasma_energy_of_free_electrons_eV": null, "polarisation_of_plasmon_and_onset": "none, as they are those of the mean ε", "lowest_plasmon_eV": null, "interband_onset_eV": null, "reflectance_percent": {"450 nm": 78, "550 nm": 73, "633 nm": 73, "650 nm": 74}, "permittivity_at_633_nm": {"ε1": -18, "ε2": 49}, "interband_ε2": {"0.5 eV": 28, "0.75 eV": 31, "1 eV": 44, "1.25 eV": 67, "1.5 eV": 73, "2 eV": 47, "3 eV": 12, "5 eV": 3.3}, "plasmonic_quality_−ε1/ε2_at_633_nm": 0.37, "colour_CIELAB": {"L*": 89, "a*": 0, "b*": -3, "C*": 3}, "sunlight_absorbed_by_an_opaque_piece_percent": 29, "daylight_through_a_10_nm_film_percent": 8, "width_of_hyperbolic_range_eV": 0.0, "absorption_of_a_small_sphere_in_water_um2_per_um3": {"400 to 700 nm": 6.9, "700 to 1350 nm": 1.6}, "mean_interband_ε2_from_800_to_2500_nm": 49}, "ground_state": {"method": "r²SCAN+rVV10", "program": "dft", "energy_above_hull_meV_per_atom": 23, "magnetic_order": "none"}, "notes_on_the_results": {"notes": ["In this method it is a semimetal, whose few free carriers depend on how the Fermi level is smeared. Their plasma energy comes out about 0.6 eV (0.7 across c and 0.3 along c), which is too rough to count as a value, and the plasmon gets none either.", "Up to 8 eV, the mean ε₂ of the transitions between bands has local peaks of 77 at 1.6 eV and 5.8 at 7.2 eV. It is already over 1 at 0.3 eV, the lowest energy that is looked at, so no onset is given.", "At 633 nm, depending on the polarisation, it reflects 72% across c and 74% along c, a contrast of 2 points.", "The absorption of a small sphere of it in water has no strong, clear peak between 0.5 and 5 eV, but rises to 167 μm² per μm³ by 5 eV. The sphere's plasmon needs ε₁ near −3.5 and a small ε₂.", "From 6.48 eV to 7.01 eV, ε₁ is negative for one polarisation and positive for another, and that is the widest of several such stretches. But to count as hyperbolic it has to be larger in size than ε₂ in both, and no such range is 0.05 eV wide. Within that stretch it comes nearest at 6.61 eV, where ε is −0.30 + 3.8i across c and 0.29 + 3.7i along c.", "The remaining notes are on the crystal's structure and ground state.", "The ground state's bands, in r²SCAN+rVV10, touch or overlap only slightly, and that functional can close a real gap."]}, "run_times": {"this_property": ["r²SCAN+rVV10 single point with independent-particle optics (9 atoms, 300 k-points, 75 empty bands): 53 min on 4 vCPUs (AMD EPYC)."]}}